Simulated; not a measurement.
{"formula": "Pd6AuBi", "space_group": "Fm-3m", "property": "plasma frequency and Fermi velocity", "method": {"name": "r²SCAN", "program": "The DFT code and BoltzTraP2 26.3.1", "known_error": "In our tests on 28 metals, its plasma frequencies missed the measured ones by 13% in the median and were mostly too high, most of all in the magnets Fe and FeSn, at 1.7 and 2.6 times the measured."}, "notes": ["BoltzTraP2 interpolated the bands from 145 irreducible k-points. The sums over the Fermi surface are at 300 K, without spin–orbit coupling. The plasma frequency is Drude's, unscreened. All electrons are taken to have one mean free path λ, which isn't calculated. Correlations that make electrons heavier are left out."], "structure": {"cell": {"a": 8.048}, "sites": [["Pd", "24d", 0, 0.25, 0.25], ["Au", "4a", 0, 0, 0], ["Bi", "4b", 0.5, 0.5, 0.5]], "relaxed_in": "r²SCAN", "starting_structure": "a calculated one, made by putting other elements into a structure from the Materials Project or the Crystallography Open Database and relaxing it with the learned potential PET-OMat"}, "values": {"plasma_frequency_eV": 2.83, "rms_fermi_velocity_1e5_m_per_s": 2.9, "resistivity_times_mean_free_path_1e-16_ohm_m2": 20.8}, "ground_state": {"method": "r²SCAN", "program": "dft", "energy_above_hull_meV_per_atom": 0, "magnetic_order": "none"}, "notes_on_the_results": {"notes": ["On their own k-mesh, these sums have 0.59 states per eV and atom at the Fermi level.", "The remaining notes are on the crystal's structure and ground state.", "An estimate puts this formula's other structure higher. It rests on a stored DFT result in the DFT code's r²SCAN+rVV10, shifted by a fit to the scale of the DFT code's r²SCAN. Only the shift depends on a structure that a learned potential relaxed."]}, "run_times": {"this_property": ["r²SCAN single point with band energies, 3 runs (8 atoms, 7×7×7 k-mesh): from 10 s (bands at 29 k-points) to 17 s (bands at 145 k-points) on 4 vCPUs (AMD EPYC), summing to 40 s.", "r²SCAN single point with band energies, 2 runs (8 atoms, 7×7×7 k-mesh, bands at 320 k-points): 14 to 17 s each on 16 vCPUs (AMD EPYC).", "BoltzTraP2, band interpolation and Boltzmann transport, 3 runs (8 atoms, 8 bands): from 6 s (29 irreducible k-points) to 6 s (145 irreducible k-points) on 4 vCPUs (AMD EPYC), summing to 18 s.", "Together these used 12 vCPU-minutes."]}}